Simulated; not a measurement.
{"material": "amorphous Ge₅₀Se₂₉Te₂₁", "nominal_atomic_percent": {"Ge": 50.0, "Se": 29.0, "Te": 21.0}, "how_its_cells_were_made": "A learned potential (a NEP) cooled 6 melts of about 100 atoms (starting temperature 1200 K) at 0.7 K/ps, under 0.3 GPa, and another, PET-MAD, annealed them. VASP, in r²SCAN+rVV10 without spin, then relaxed each glass's atoms and volume at 0 K. The melts were cooled under a load, which was chosen to bring six trial glasses near their measured densities. So fast a quench leaves more disorder than a real glass has, and the composition may really crystallise or unmix.", "cell": "Number 2 of 6. One cell's values scatter about the glass's.", "atoms_in_the_cell": {"Ge": 50, "Se": 29, "Te": 21}, "structure": {"method": "A learned potential's quench, last relaxed in r²SCAN+rVV10 by our DFT code.", "cubic_cell_side_angstrom": 14.211, "positions_angstrom": {"Ge": [[6.03, 6.77, 1.52], [13.64, 7.64, 4.3], [8.18, 0.46, 0.06], [10.24, 8.94, 0.96], [3.01, 9.03, 8.62], [4.19, 9.84, 6.34], [1.29, 12.81, 11.71], [8.43, 9.03, 2.81], [2.88, 8.47, 2.85], [6.76, 12.58, 3.41], [7.05, 2.63, 1.74], [10.11, 2.2, 0.22], [11.13, 11.17, 3.9], [6.17, 9.35, 4.52], [6.99, 1.31, 5.3], [2.35, 1.3, 8.19], [9.24, 9.58, 10.27], [10.81, 11.71, 7.89], [13.73, 13.53, 8.41], [3.25, 9.13, 11.27], [7.86, 11.51, 11.29], [2.78, 5.77, 13.33], [6.6, 0.84, 11.29], [8.07, 7.37, 9.94], [0.42, 13.9, 2.46], [4.68, 11.11, 11.98], [8.97, 13.98, 5.53], [10.21, 2.17, 2.82], [0.68, 2.87, 9.47], [11.62, 9.32, 11.16], [12.38, 8.31, 2.12], [13.28, 11.62, 0.25], [1.51, 10.24, 14.18], [13.54, 4.09, 1.13], [4.98, 5.12, 10.31], [14.13, 0.71, 12.36], [4.99, 2.15, 6.55], [10.01, 5.56, 1.23], [9.71, 4.69, 7.7], [6.29, 4.87, 8.17], [2.53, 4.96, 9.69], [3.98, 3.45, 13.57], [12.84, 4.6, 6.8], [0.91, 5.94, 0.84], [12.16, 3.67, 3.17], [3.11, 12.14, 4.22], [14.09, 2.59, 4.29], [0.57, 7.46, 7.02], [11.81, 6.55, 12.05], [10.73, 13.98, 3.57]], "Se": [[5.58, 0.4, 3.51], [1.4, 6.28, 11.42], [2.94, 1.23, 5.77], [5.12, 10.92, 2.82], [7.75, 11.87, 5.43], [1.41, 6.4, 3.21], [9.76, 7.2, 13.52], [2.14, 9.79, 4.89], [5.0, 4.5, 6.18], [7.31, 7.0, 7.68], [13.28, 10.57, 2.54], [8.42, 4.04, 0.1], [5.9, 3.65, 11.96], [0.97, 10.27, 11.73], [5.88, 0.52, 13.66], [7.89, 3.08, 8.22], [6.7, 10.7, 13.23], [4.62, 1.8, 8.89], [0.78, 3.92, 6.07], [13.06, 0.99, 10.12], [11.45, 2.86, 7.47], [2.91, 6.7, 7.87], [0.67, 9.44, 8.43], [9.35, 9.85, 7.91], [4.13, 12.23, 6.42], [8.22, 6.55, 2.79], [10.22, 8.94, 4.45], [13.11, 6.29, 8.4], [4.91, 7.33, 3.78]], "Te": [[2.07, 12.9, 9.13], [1.26, 2.32, 1.99], [11.65, 5.74, 4.69], [9.65, 5.35, 10.49], [5.91, 7.34, 11.37], [8.77, 12.67, 1.78], [12.37, 3.87, 13.07], [9.17, 13.77, 11.89], [10.89, 10.79, 13.41], [8.2, 3.41, 4.16], [2.19, 1.92, 11.5], [12.65, 11.17, 6.13], [13.56, 0.16, 4.99], [4.9, 4.31, 1.88], [9.57, 13.98, 8.08], [12.33, 13.99, 1.0], [3.19, 12.65, 13.57], [5.76, 12.42, 9.96], [13.75, 7.91, 14.06], [3.61, 8.31, 13.9], [12.18, 11.81, 10.13]]}}, "density": {"method": "The volume that VASP's r²SCAN+rVV10 gave after the learned potential's quench.", "known_error": "It was about 4% under the measured density in 32 chalcogenide glasses and films.", "g_per_cm3": 4.98}, "thermal_conductivity": {"method": "Calculated by the harmonic theory of Allen and Feldman, in r²SCAN+rVV10 without spin, by our plane-wave PAW DFT code. That relaxed the cell's atoms again at its volume, to 0.003 eV/Å, and found its force constants by perturbation theory, at 300 eV and Γ. They were interpolated to 4×4×4 wavevectors. The long-ranged forces of the Born charges are left out in this cell, where the filled and empty levels at that k-point, which may be a defect's, lie within 0.5 eV, and the levels there are smeared by 0.05 eV. A mode's diffusivity sums its couplings to the others by the heat flux, and we gave that sum's delta function a Gaussian's standard deviation of 0.38 meV, which is four spacings of the lower half of the modes. The modes have Bose–Einstein statistics, and the structure is frozen at every temperature. Anharmonicity, the long free paths of sound waves, any electrons' heat and a film's interfaces are left out.", "known_error": "It usually reads low, and it failed its check on changes. For about 35 chalcogenide glasses and films at room temperature, it gave a median of about 0.75 of the measured value, and 0.6 to 1.15 for eight in ten. Most bulk selenides read about 0.7, as did Ge₂Sb₂Te₅, the best-measured film, while one laboratory's films and two Te-rich glasses mostly read high. It followed the changes among bulk Ge–Ga–Se glasses, but among like tellurides it did worse than assuming none. Other temperatures are unchecked, and many such glasses soften or crystallise below 600 K.", "at_300_k_w_per_m_k": 0.175, "along_x_y_and_z_at_300_k_w_per_m_k": [0.175, 0.194, 0.157], "by_temperature_w_per_m_k": {"100 K": 0.159, "150 K": 0.168, "200 K": 0.172, "250 K": 0.174, "300 K": 0.175, "400 K": 0.176, "500 K": 0.177, "600 K": 0.177}}, "run_times": ["r²SCAN+rVV10 relaxation, perturbation theory and Allen–Feldman sums in our DFT code (100 atoms): 871 s on 16 vCPUs (AMD EPYC)."]}